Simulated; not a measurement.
{"formula": "Y3Cu3Sb4", "space_group": "I-43d", "property": "point defect", "of": {"defect": "V on Cu's site"}, "method": {"name": "r²SCAN supercell at one k-point, searched from several starting structures in PBEsol, corrected for its size, and set against HSE06's band edges", "program": "VASP 6.6.1, with our DFT code for the band edges and the permittivity, and pydefect 0.10.1 for the correction", "known_error": "Twenty-nine levels of Ti to Cu, nearly all in tetrahedral semiconductors, were 0.2 eV from measured ones on average, but both in gaps of over 3.5 eV were 0.8 too high; formation energies were 0.5 eV off for Schottky and Frenkel pairs, nearly all in halides, and a like calculation of neutral oxygen vacancies was 0.8 eV off."}, "notes": ["Charges from +4 to −2 were calculated, in a supercell of 60 atoms whose images lie 9.6 Å apart. There, at one mean-value k-point, away from Γ, VASP relaxed 40 defect structures with PBEsol, and then, with r²SCAN, the best at each charge that the defect held. A relaxation stops, often at its first step in the second functional, once it is predicted to gain under 4 meV more in the first or 8 meV in the second, and that gain is counted. One that runs out of steps may have up to 50 meV left. The size correction (after Kumagai and Oba) uses a static permittivity of 28, from our DFT code's perturbation theory with r²SCAN. That functional gives this crystal a direct gap of only 0.48 eV, so the permittivity is a rough one, from a coarse k-mesh that avoids the points of high symmetry.", "Where V has a partly filled d or f shell, its levels are less sure, since r²SCAN misplaces such a shell."], "caution": "Some of these results are doubtful; see the notes after them.", "structure": {"cell": {"a": 9.569}, "sites": [["Y", "12a", 0.375, 0, 0.25], ["Cu", "12b", 0.875, 0, 0.25], ["Sb", "16c", 0.0782, 0.0782, 0.0782]], "relaxed_in": "r²SCAN", "starting_structure": "a calculated one from the Materials Project"}, "values": {"host_band_gap_eV": 0.63, "stable_charges": [0, -1], "transition_levels": [{"charges": "0/-1", "above_valence_band_eV": 0.19, "below_conduction_band_eV": 0.44}], "formation_energy_with_fermi_level_at_valence_band_top_eV": {"0": 2.39, "-1": 2.58, "-2": 3.72}, "formation_energy_with_fermi_level_in_mid_gap_eV": 2.26, "growth_for_these_energies": {"favours_the_defect": "most", "chemical_potentials_from_elements_at_0_K_eV": {"V": -0.57, "Cu": 0.0}, "in_equilibrium_with": ["the phases into which the crystal would decompose, in its place", "elemental Cu", "solid YSb from the Materials Project", "solid YCuSb₂ from the Materials Project", "solid V₃Sb₄ from Alexandria"]}, "unpaired_electrons": {"0": 4, "-1": 5}}, "ground_state": {"method": "r²SCAN", "program": "our DFT code", "energy_above_hull_meV_per_atom": 8, "magnetic_order": "none"}, "notes_on_the_results": {"notes": ["Aligned by the mean electrostatic potential, HSE06's valence-band top lies 0.18 eV below r²SCAN's, and its conduction-band bottom 0.02 eV above r²SCAN's, whose gap is 0.44 eV with the supercell's settings. These values leave out spin–orbit coupling, which narrows the ground state's gap by 0.09 eV. Unless it is said below, a deep level stays put while those edges move, so its depth changes by that edge's shift.", "At a charge of 0 the hole has a wide orbital made of the band's own states, so that hole's energy is counted from the valence-band top, and moves with it from r²SCAN to HSE06.", "At a charge of 0, with four unpaired electrons and 73% of the atoms' spin on one V, it has 4 Sb at 2.66 to 2.75 Å and 4 Y at 2.98 to 3.02 Å, where Cu had 4 Sb at 2.65 Å and 4 Y at 2.93 Å. At a charge of −1, with five unpaired electrons and 68% of the atoms' spin on one V, it has 4 Sb at 2.74 Å and 4 Y at 2.97 Å, where Cu had 4 Sb at 2.65 Å and 4 Y at 2.93 Å.", "These energies put the crystal 8 meV per atom above its competing phases of other formulas, which is within the functional's error, so it is taken as level with them, which narrows the chemical potentials' range or fixes them.", "The following capture's numbers are only for information, and aren't settled, since a carrier has a wide orbital, which so small a cell confines. At a charge of 0 the defect can capture an electron from the conduction-band bottom, which frees 0.44 eV. The atoms then move, by 1.8 amu^½ Å in mass-weighted distance, and give 0.10 eV to phonons, so the emission peaks at 0.34 eV. Of that relaxation, 0.03 eV is the correction for the cell's size, mostly for the ions' polarisation beyond it. The motion and its forces are only those within the cell. They relax too little within the cell for the phonons' energy to be told from noise, but by a classical estimate the band is 0.17 eV wide at half its height at 300 K. As it came, that energy is 18 meV, for a Huang–Rhys factor of 5.6, which is only for information. The two states' parabolas cross 0.28 eV up, which is the classical barrier to capture without light. Any error in HSE06's gap passes into these energies.", "These further numbers aren't settled. A state at a charge of +1 isn't counted, since a carrier is too loosely held for this method to be trusted on its energy. If it is counted, then by r²SCAN's own states, at +4, +3, +2, +1, 0, −1 and −2, (+1/0) lies 0.02 eV above the valence-band top. A carrier in a wide orbital is counted from its band edge there, and moves with it from r²SCAN to HSE06. The energy of so spread a hole depends on the cell. At its one k-point, the perfect crystal's highest filled level lies 0.15 eV below the valence-band top.", "These numbers aren't settled, and are only for information. With the Fermi level at the valence-band top, the formation energy came out at 3.47 eV at a charge of +4.", "With the Fermi level at the valence-band top, the formation energy is 2.75 eV at a charge of +3 and 2.55 eV at +2. By these runs those charges are never stable, and in a larger cell the defect may not keep them.", "At a charge of −2, where it isn't stable, the last carriers may be the band's own, which only so small a cell holds near the defect. Only the nearest neighbours are listed, so longer bonds may be left out.", "The remaining notes are on the crystal's structure and ground state.", "In r²SCAN, a gap as narrow as this crystal's is often half the real one, or less."]}, "run_times": {"this_property": ["Our DFT code, r²SCAN single point (20 atoms, 3×3×3 k-mesh): 8 s on 4 vCPUs (Intel Xeon 6975P-C).", "Our DFT code, HSE06 single point with band energies (20 atoms, 32 k-points, bands at 1 k-point): 2.5 min on 16 vCPUs (AMD EPYC).", "Our DFT code, r²SCAN single point with band energies (20 atoms, 4×4×4 k-mesh, bands at 4 k-points): 22 s on 4 vCPUs (AMD EPYC).", "Our DFT code, r²SCAN DFPT permittivity and Born charges with their ground state (20 atoms, 3×3×3 k-mesh): 4.9 min on 16 vCPUs (AMD EPYC).", "Our DFT code, r²SCAN DFPT Γ-point phonons with their ground state (20 atoms, 3×3×3 k-mesh): 21 min on 16 vCPUs (AMD EPYC).", "pydefect, finite-size charge corrections, 41 runs: 2 to 4 s each on 4 vCPUs, summing to 1.7 min.", "Its runs, timed or not, include those on the perfect crystal, and any on an element, but not those behind its hull of competing phases."]}}